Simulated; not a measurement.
{"formula": "Pd5Au2Ga", "space_group": "I4/mmm", "property": "relaxed structure and formation energy", "method": {"name": "r²SCAN", "program": "dft", "known_error": "On alloys and other crystals with few anions or none in our tests, it missed measured formation enthalpies by 0.05 eV per atom and volumes by 1.5% on average. Its competing phases and elements may have used any of our builds. Put on one zero, their energies agreed within 0.13 meV per atom in nine of ten, but about one magnetic run in fifty ended in another state."}, "notes": ["A learned potential took the relaxation's first steps, and DFT finished it. No distortion of lower symmetry was looked for, except any that an order of spins or orbitals brings, so the crystal may be unstable against one.", "The values with spin–orbit coupling rest on a further run, with no atom moved and the spins started along c. All the others leave it out.", "The hull is built from a list of measured and predicted phases of these elements, in the same method. Most of those were relaxed by a learned potential and then loosely by DFT, which in a few left the potential's cell as it was.", "In our tests the cohesive energies of 22 transition metals missed by 0.4 eV per atom on average, and a compound carries its elements' errors in proportion.", "The states at the Fermi level are averaged over about 0.1 eV.", "A label such as Pd1 counts that element's sites, in the structure's order.", "The formation energy is relative to fcc Pd (ferromagnetic in r²SCAN, unlike the real metal; the moments lower that metal by about 10 meV per Pd atom), fcc Au and α-Ga.", "Our list of phases has no other structure of this formula, so none was compared."], "caution": "Some of these results are doubtful; see the notes after them.", "values": {"formation_energy_eV_per_atom": -0.292, "energy_above_hull_meV_per_atom": 16, "cohesive_energy_eV_per_atom": 4.07, "band_gap_eV": 0.0, "states_at_fermi_level_per_eV_per_atom": 0.75, "unenhanced_sommerfeld_coefficient_mJ_per_K2_per_mol_of_atoms": 1.76, "density_g_per_cm3": 13.42, "volume_Å3_per_atom": 15.4, "magnetic_order": "ferromagnetic", "kind_of_order_is_decided_in_this_method": false, "net_moment_μB_per_formula_unit": 0.38, "formation_energy_with_spin_orbit_eV_per_atom": -0.295, "band_gap_with_spin_orbit_eV": 0.0, "dimensions_of_bonding": 3, "is_polar": false, "nearest_neighbours_Å": {"Pd–Ga": 2.69, "Pd–Pd": 2.69, "Pd–Au": 2.85}, "neighbours": {"Pd1": "8 Pd at 2.69 Å and 4 Ga at 2.85 Å [cuboctahedron]", "Pd2": "6 Pd (2 at 2.69 and 4 at 2.85 Å), 2 Ga at 2.69 Å and 4 Au at 2.85 Å [cuboctahedron]", "Au": "8 Pd at 2.85 Å and 4 Au at 2.85 Å [cuboctahedron]", "Ga": "12 Pd (8 at 2.69 and 4 at 2.85 Å) [cuboctahedron]"}, "shortest_distances_of_other_pairs_Å": {"Au–Ga": 3.8}, "lowest_mixture_of_other_formulas": [{"formula": "PdAu", "space_group": "I4_1/amd", "share_of_atoms": 0.5, "formation_energy_eV_per_atom": -0.111, "structure_is_from": "our own calculations"}, {"formula": "Pd13Ga5", "space_group": "C2/m", "share_of_atoms": 0.375, "formation_energy_eV_per_atom": -0.558, "structure_is_from": "the Materials Project"}, {"formula": "Pd5Ga", "space_group": "Pnma", "share_of_atoms": 0.125, "formation_energy_eV_per_atom": -0.351, "structure_is_by_analogy": true}], "energy_above_that_mixture_meV_per_atom": 16}, "structure": {"cell": {"a": 4.028, "c": 15.187}, "sites": [["Pd", "2a", 0, 0, 0], ["Pd", "8g", 0, 0.5, 0.1173], ["Au", "4e", 0, 0, 0.2498], ["Ga", "2b", 0, 0, 0.5]], "relaxed_in": "r²SCAN", "before_relaxation": {"source": "a calculated one from the Alexandria database", "space_group": "I4/mmm", "cell": {"a": 4.066, "c": 15.344}, "sites": [["Pd", "2a", 0, 0, 0], ["Pd", "8g", 0, 0.5, 0.1174], ["Au", "4e", 0, 0, 0.2497], ["Ga", "2b", 0, 0, 0.5]]}}, "notes_on_the_results": {"notes": ["The relaxed crystal is itself among the listed phases, one from Alexandria.", "The magnetic order is undecided, since the lowest states are too close to rank with confidence. DFT often gives a metal weak moments that the real one lacks, so this one's may not be real.", "Its states at the Fermi level have no value with spin–orbit coupling, since the ground state and the further runs with it and without it don't all have the same net moment, which may or may not be the coupling's doing.", "The moments vanish in a run with spin–orbit coupling, so the magnetic order that is given may exist only without it."]}, "run_times": {"relaxation_and_ground_state": ["The learned potential PET-MAD, first guess at the structure, which DFT may not use (8 atoms): 9 s on 4 vCPUs (Intel Xeon).", "r²SCAN single point, 12 runs: from 8 s (8 atoms, 64 k-points, spin-polarised) to 34 s (16 atoms, 144 k-points, spin-polarised, light settings) on 4 vCPUs (AMD EPYC), summing to 3.1 min.", "r²SCAN relaxation (8 atoms, 400 k-points, spin-polarised, 6 steps): 16 s on 16 vCPUs (AMD EPYC).", "r²SCAN single point with band energies (8 atoms, 800 k-points, bands at 172 k-points, spin-polarised): 20 s on 16 vCPUs (AMD EPYC).", "r²SCAN single point with density of states (8 atoms, 147 k-points, 1,176-point k-mesh for the density of states, spin-polarised): 10 s on 16 vCPUs (AMD EPYC).", "r²SCAN+SOC single point with density of states (8 atoms, 147 k-points, 1,176-point k-mesh for the density of states): 26 s on 16 vCPUs (AMD EPYC).", "Together these used 32 vCPU-minutes."]}}